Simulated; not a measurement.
{"formula": "Pd5AgAu4", "space_group": "P4/mmm", "property": "relaxed structure and formation energy", "method": {"name": "r²SCAN", "program": "dft", "known_error": "On alloys and other crystals with few anions or none in our tests, it missed measured formation enthalpies by 0.05 eV per atom and volumes by 1.5% on average. Its competing phases and elements may have used any of our builds. Put on one zero, their energies agreed within 0.13 meV per atom in nine of ten, but about one magnetic run in fifty ended in another state."}, "notes": ["A learned potential took the relaxation's first steps, and DFT finished it. No distortion of lower symmetry was looked for, except any that an order of spins or orbitals brings, so the crystal may be unstable against one.", "The values with spin–orbit coupling rest on a further run, with no atom moved. All the others leave it out.", "The hull is built from a list of measured and predicted phases of these elements, in the same method. Most of those were relaxed by a learned potential and then loosely by DFT, which in a few left the potential's cell as it was.", "In our tests the cohesive energies of 22 transition metals missed by 0.4 eV per atom on average, and a compound carries its elements' errors in proportion.", "The states at the Fermi level are averaged over about 0.1 eV.", "A label such as Pd1 counts that element's sites, in the structure's order.", "The formation energy is relative to fcc Pd (ferromagnetic in r²SCAN, unlike the real metal; the moments lower that metal by about 10 meV per Pd atom), fcc Ag and fcc Au.", "Our list of phases has no other structure of this formula, so none was compared."], "structure": {"cell": {"a": 2.841, "c": 19.982}, "sites": [["Pd", "1a", 0, 0, 0], ["Pd", "2g", 0, 0, 0.2003], ["Pd", "2g", 0, 0, 0.4005], ["Ag", "1d", 0.5, 0.5, 0.5], ["Au", "2h", 0.5, 0.5, 0.1001], ["Au", "2h", 0.5, 0.5, 0.3005]], "relaxed_in": "r²SCAN", "before_relaxation": {"source": "a calculated one from the Alexandria database", "space_group": "P4/mmm", "cell": {"a": 2.846, "c": 20.484}, "sites": [["Pd", "1a", 0, 0, 0], ["Pd", "2g", 0, 0, 0.2002], ["Pd", "2g", 0, 0, 0.4004], ["Ag", "1d", 0.5, 0.5, 0.5], ["Au", "2h", 0.5, 0.5, 0.1001], ["Au", "2h", 0.5, 0.5, 0.3004]]}}, "values": {"formation_energy_eV_per_atom": -0.088, "energy_above_hull_meV_per_atom": 20, "cohesive_energy_eV_per_atom": 3.79, "band_gap_eV": 0.0, "states_at_fermi_level_per_eV_per_atom": 0.46, "unenhanced_sommerfeld_coefficient_mJ_per_K2_per_mol_of_atoms": 1.08, "density_g_per_cm3": 14.7, "volume_Å3_per_atom": 16.13, "magnetic_order": "none", "formation_energy_with_spin_orbit_eV_per_atom": -0.097, "band_gap_with_spin_orbit_eV": 0.0, "states_at_fermi_level_with_spin_orbit_per_eV_per_atom": 0.48, "dimensions_of_bonding": 3, "is_polar": false, "nearest_neighbours_Å": {"Pd–Ag": 2.83, "Pd–Au": 2.83}, "neighbours": {"Pd1": "8 Au at 2.84 Å and 4 Pd at 2.84 Å [cuboctahedron]", "Pd2": "8 Au at 2.84 Å and 4 Pd at 2.84 Å [cuboctahedron]", "Pd3": "4 Ag at 2.83 Å, 4 Au at 2.83 Å and 4 Pd at 2.84 Å [cuboctahedron]", "Ag": "8 Pd at 2.83 Å and 4 Ag at 2.84 Å [cuboctahedron]", "Au1": "8 Pd at 2.84 Å and 4 Au at 2.84 Å [cuboctahedron]", "Au2": "8 Pd (4 at 2.83 and 4 at 2.84 Å) and 4 Au at 2.84 Å [cuboctahedron]"}, "shortest_distances_of_other_pairs_Å": {"Ag–Au": 3.99}, "lowest_mixture_of_other_formulas": [{"formula": "PdAu", "space_group": "I4_1/amd", "share_of_atoms": 0.6, "formation_energy_eV_per_atom": -0.111, "structure_is_from": "our own calculations"}, {"formula": "Pd2AgAu", "space_group": "Imma", "share_of_atoms": 0.4, "formation_energy_eV_per_atom": -0.104, "structure_is_by_analogy": true}], "energy_above_that_mixture_meV_per_atom": 20}, "notes_on_the_results": {"notes": ["The relaxed crystal is itself among the listed phases, one from Alexandria.", "No lower state came from starting with parallel or opposed spins."]}, "run_times": {"relaxation_and_ground_state": ["The learned potential PET-MAD, first guess at the structure, which DFT may not use (10 atoms): 15 s on 4 vCPUs (AMD EPYC).", "r²SCAN single point, 12 runs: from 11 s (10 atoms, 196 k-points, light settings) to 31 s (20 atoms, 98 k-points, spin-polarised, light settings) on 4 vCPUs (AMD EPYC), summing to 3.7 min.", "r²SCAN single point (20 atoms, 121 k-points, spin-polarised, light settings): 13 s on 16 vCPUs (AMD EPYC).", "r²SCAN relaxation (10 atoms, 242 k-points, 6 steps): 29 s on 4 vCPUs (AMD EPYC).", "r²SCAN single point with band energies (10 atoms, 288 k-points, bands at 155 k-points): 11 s on 16 vCPUs (AMD EPYC).", "r²SCAN single point with density of states (10 atoms, 98 k-points, 784-point k-mesh for the density of states): 20 s on 4 vCPUs (AMD EPYC).", "r²SCAN+SOC single point with density of states (10 atoms, 98 k-points, 784-point k-mesh for the density of states): 25 s on 16 vCPUs (AMD EPYC).", "Together these used 32 vCPU-minutes."]}}